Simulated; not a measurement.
{"formula": "In3GaAs4", "space_group": "P-43m", "property": "phonon-limited carrier mobility", "of": {"carriers": "holes"}, "method": {"name": "An attempt at the Boltzmann equation with all phonons and electron–phonon matrix elements in PBEsol at the structure given", "program": "ABINIT 10.8.3"}, "caution": "Some of these results are doubtful; see the notes after them.", "values": {"drift_mobility_300K_cm2_per_V_s": null}, "structure": {"cell": {"a": 5.973}, "sites": [["In", "3c", 0, 0.5, 0.5], ["Ga", "1a", 0, 0, 0], ["As", "4e", 0.2395, 0.2395, 0.2395]], "relaxed_in": "r²SCAN+rVV10", "starting_structure": "an ordered model of a disordered alloy, made by putting other elements into a structure from the Materials Project or the Crystallography Open Database and relaxing it with the learned potential PET-OMat"}, "ground_state": {"method": "r²SCAN+rVV10", "program": "our DFT code", "energy_above_hull_meV_per_atom": 15, "magnetic_order": "none"}, "notes_on_the_results": {"notes": ["No value is given, since we calculate the scattering in PBEsol, in which this crystal's valence and conduction bands overlap or lie under 0.1 eV apart, or else meet once spin–orbit coupling is added.", "The remaining notes are on the crystal's structure and ground state.", "In r²SCAN+rVV10, a gap as narrow as this crystal's is often half the real one, or less."], "on_the_method": {"known_error": "It leaves out defects, dopants, polarons and two-phonon scattering, and our tests, in which ten mobilities came out 0.7 to 3.2 times those measured, had no run that failed a check, as this one did."}}, "run_times": {"this_property": ["ABINIT, PBEsol search for band valleys with its ground state (8 atoms): 3.8 min on 32 vCPUs (Intel Xeon)."]}}